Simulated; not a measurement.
{"formula": "LuFe2Si2", "space_group": "I4/mmm", "property": "Bader charges", "method": {"name": "r²SCAN, with Bader's analysis of the density", "program": "our DFT code", "known_error": "In our tests on over 100 crystals, our DFT code's and VASP's mean charges of an element differed by 0.01 e in the median, and by about 0.3 e at most, in perchlorates, where our DFT code's match a calculation with all the electrons."}, "notes": ["A Bader charge is not an oxidation state: in a salt it's usually smaller, and in an alloy it also counts how the atoms share the space.", "Our own script averages the atoms' charges, and gives any maximum of the density on a bond between two like atoms of a non-metal or metalloid to those atoms.", "Electrons between the atoms, as in an electride, count as an atom's unless the density has a maximum there.", "The remaining notes are on the crystal's structure and ground state.", "r²SCAN can give a metal moments that are too large, or that the real one lacks, and can choose the wrong order."], "caution": "The crystal's structure or ground state is in some doubt; see the notes after the results.", "structure": {"cell": {"a": 3.788, "c": 10.427}, "sites": [["Lu", "2a", 0, 0, 0], ["Fe", "4d", 0, 0.5, 0.25], ["Si", "4e", 0, 0, 0.388]], "relaxed_in": "r²SCAN", "starting_structure": "a calculated one from the Materials Project"}, "values": {"mean_charges_e": {"Lu": 1.64, "Fe": 0.03, "Si": -0.85}, "mean_basin_volumes_Å3": {"Lu": 13.9, "Fe": 13.0, "Si": 17.5}}, "ground_state": {"method": "r²SCAN", "program": "our DFT code", "energy_above_hull_meV_per_atom": 0, "magnetic_order": "ferromagnetic"}, "notes_on_the_results": {"notes": ["The remaining notes are on the crystal's structure and ground state.", "Learned potentials relaxed some other structures of this formula and put them higher, and DFT didn't calculate them, so one may still be lower."]}, "run_times": {"this_property": ["Our DFT code, r²SCAN single point with Bader charges (5 atoms, 1,200 k-points, spin-polarised): 31 s on 4 vCPUs (AMD EPYC)."]}}